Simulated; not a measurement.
{"formula": "Tb2OS2", "space_group": "P2_1/c", "property": "band gap under pressure", "method": {"name": "r²SCAN, from cells of slightly less and more volume with the shape and atoms relaxed, at 0 K", "program": "our DFT code", "known_error": "In our tests of r²SCAN on nine mostly stiff crystals without moments, the gap's dE/d ln V was on average 1.0 eV from the measured one and its dE/dP 7 meV per GPa, though a soft crystal's error per GPa can be many times that; none of those tests used our PAW files with 4f in the core."}, "notes": ["With 4f held in the core, the band edges are those of the other electrons, and the real crystal may have a 4f level between them.", "The remaining notes are on the crystal's structure and ground state.", "Tb is calculated as trivalent, with its 4f electrons held in the core, so their moment and levels are left out. Its PAW file is pslibrary's, regenerated with an added f projector that was set by agreement with VASP.", "Tb's filled 4f level can really lie above the anions' bands, and narrow the gap greatly.", "The gap in r²SCAN is usually too narrow, unless a real 4f level lies inside it."], "caution": "The crystal's structure or ground state is in some doubt; see the notes after the results.", "values": {"gap_slope_with_pressure_meV_per_GPa": -16.7, "gap_slope_with_log_volume_eV": 1.62, "least_direct_gap_slope_with_log_volume_eV": 2.14, "hydrostatic_bulk_modulus_GPa": 97.2}, "structure": {"cell": {"a": 8.296, "b": 6.925, "c": 6.883, "beta": 99.35}, "sites": [["Tb", "4e", 0.0768, 0.1426, 0.3206], ["Tb", "4e", 0.3616, 0.554, 0.2495], ["O", "4e", 0.1167, 0.0871, 0.6496], ["S", "4e", 0.1796, 0.6355, 0.5737], ["S", "4e", 0.4233, 0.2231, 0.4699]], "relaxed_in": "r²SCAN", "starting_structure": "a calculated one from the Materials Project"}, "ground_state": {"method": "r²SCAN", "program": "our DFT code", "energy_above_hull_meV_per_atom": 6, "band_gap_eV": 2.89, "magnetic_order_without_4f_moments": "none"}, "notes_on_the_results": {"notes": ["With 2% less and more volume (steps of 0.02 in ln V), and the shape and atoms relaxed, the pressure changes by +2.03 and −1.86 GPa, which is a bulk modulus of 97.2 GPa. Each 1% of volume changes a by 0.41%, b by 0.25% and c by 0.31%, and the angles too.", "The r²SCAN gap changes by −34 meV when squeezed and by +31 meV when stretched, so dE/d ln V is 1.62 eV and dE/dP is −16.7 meV per GPa.", "The least direct gap changes by −46 meV when squeezed and by +40 meV when stretched, so its dE/d ln V is 2.14 eV and its dE/dP is −22.0 meV per GPa.", "The remaining notes are on the crystal's structure and ground state.", "Learned potentials relaxed some other structures of this formula and put them higher, and DFT didn't calculate them, so one may still be lower."]}, "run_times": {"this_property": ["Our DFT code, r²SCAN relaxation in a fixed cell, 9 runs (20 atoms, 112 k-points): from 19 s (2 steps) to 42 s (5 steps) on 16 vCPUs, summing to 3.9 min.", "Our DFT code, r²SCAN single point with band energies, 3 runs (20 atoms, bands at 58 k-points): from 14 s (30 k-points) to 15 s (24 k-points) on 16 vCPUs (AMD EPYC), summing to 43 s.", "Together these used 74 vCPU-minutes."]}}